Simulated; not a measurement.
{"material": "rutile TiO₂ with 1 Al for Ti and 1 interstitial Li in 16 formula units, in the lowest arrangement found, stress-free", "wanted": "its permittivity, soft modes and gap, as a capacitor's dielectric", "series": ["rutile TiO₂ with 1 Al for Ti in 16 formula units, made neutral, in the lowest arrangement found, stress-free: what makes it neutral changes", "rutile TiO₂ with n times 1 Al for Ti and 1 interstitial Li, in the lowest arrangement found, stress-free: the share changes", "rutile TiO₂ with 1 M for Ti and 1 interstitial Li in 16 formula units, in the lowest arrangement found, stress-free: M changes"], "method": "Plane-wave PAW DFT in VASP 6.6.1 (a patched build, r10), at 0 K and without spin, in a neutral periodic cell, Ti₁₅AlLiO₃₂. It has a cutoff of 600 eV, mostly the GW potentials, a correction for Pulay stress, and 8 k-points, moved a quarter of a step off Γ. The learned potential PET-MAD relaxed all 5 distinct arrangements of the added and missing atoms. It then searched for distortions from 184 shaken starts, and PBEsol relaxed its lowest minimum. The arrangements had two searches, of which the second and longer favoured symmetric ones, and replaced the first only if PBEsol put it 3 meV per formula unit lower. Each functional relaxed the atoms and the lattice itself, and went on downhill wherever a vibration at Γ was unstable, alone or with a strain, whose stiffness was taken from the learned potential. So only distortions with this cell's period were tried. Force constants are by central differences: along all 144 directions in PBEsol, and along the soft and polar ones (14 in r²SCAN+rVV10 and 21 in the LDA) in the others, with PBEsol's between the rest. Optical permittivities and Born charges are by perturbation theory, which VASP doesn't have for meta-GGAs. So each permittivity that is labelled r²SCAN+rVV10 has that functional's structure and forces, but PBEsol's optical part and Born charges on that structure. For fields of 1 MV/cm, the atoms are relaxed at fixed strain under the field's forces on their zero-field Born charges, with the symmetry that the field leaves. Gaps are on a finer mesh through Γ. A hybrid's is for the r²SCAN+rVV10 structure, as PBEsol's gap there plus the hybrid's change from it on a coarse mesh. The dielectric-dependent hybrid is PBE0 with its share of exact exchange set to 1 over PBEsol's mean optical permittivity there.", "definitions": "Permittivities are relative and at fixed strain, for one domain with classical ions at 0 K, and have no part from moving walls, hopping defects or carriers. a, b and c are the conventional axes of the ideal rutile structure, as this cell deforms them. Where it shears them, values along a, b and c are along the three perpendicular directions that lie nearest to them. A mean is a third of the trace. A numerical range is for every force constant being 0.1 eV/Å² stiffer or softer, and a permittivity is given as over a value where a direction that carries a dipole is too flat to resolve. The permittivity between two fields is the change in electric displacement over the change in field, each applied to the relaxed cell. An axis's soft mode is the lowest transverse vibration that gives at least a tenth of the ions' permittivity along it, or else the one that gives most. Where several give about a tenth, a slight change in the forces can change which that is. A negative frequency is an imaginary one. A polar distortion is one that allows a polarisation which the ions on their ideal sites wouldn't, and may be only a dopant's off-centring. Shifts are from the nearest ideal sites, less the anions' mean shift. Their polarisation has no part from the electrons, and includes that of the atoms that move around a dopant or vacancy, which isn't ferroelectricity. Space groups hold within 0.012 Å, and coordinations are Hoppe's effective ones. A cell's framework is the bonds of the cations on Ti's sites, up to 1.3 times each one's mean length. The cell counts as its phase while it keeps most of the ideal framework's bonds, gains few others, and keeps roughly its shape, so it may be tilted, distorted, or rebuilt around a dopant.", "known_errors": ["Against measurements, where the first method is judged by marks that were set beforehand. In these checks alone, a cell with any polar distortion counts as having a 1/ε of 0, since none of the measured crystals is ferroelectric.", "1/ε of rutile, anatase, SnO₂ and GeO₂ at room temperature, in r²SCAN+rVV10, PBEsol and the LDA: 7 values are off by a mean 27%, 31% and 21%, or with signs −23%, −31% and −19% (mark 20%). That misses.", "1/ε of rutile, titanates and BaZrO₃ under 50 K, in r²SCAN+rVV10, PBEsol and the LDA: 6 values are off by a mean 32%, 49% and 31%, or with signs −27%, −49% and −2.7% (mark 20%). That misses.", "1/ε between undoped oxides or their axes, in r²SCAN+rVV10, PBEsol and the LDA: 20 changes are off by 23%, 24% and 26% of their mean size (mark 50%); the sign is right in 20, 20 and 20 of 20 (mark 80%). That passes. Scored again afterwards, with each polar cell's own permittivity: 20 changes are off by 24%, 26% and 26% of their mean size; the sign is right in 20, 19 and 20 of 20.", "1/ε with doping or alloying, in rutile, perovskites and MgO, where Al in rutile has only a sign, in r²SCAN+rVV10, PBEsol and the LDA: 7 changes are off by 132%, 122% and 136% of their mean size (mark 50%); the sign is right in 8, 5 and 7 of 10 (mark 80%). That misses. Scored again afterwards, with each polar cell's own permittivity: 7 changes are off by 62%, 72% and 63% of their mean size; the sign is right in 8, 6 and 7 of 10.", "SrTiO₃'s permittivity between ±1 MV/cm at room temperature, from a fit that is probably extrapolated, and which of two directions in rutile a field lowers more, in r²SCAN+rVV10, PBEsol and the LDA: 1 value is off by 39%, 54% and 17%, or with signs 39%, 54% and 17% (mark 30%); the sign is right in 1, 1 and 1 of 1 (mark 100%). That misses.", "Undoped oxides' soft modes at room temperature, in r²SCAN+rVV10, PBEsol and the LDA: 11 values are off by a mean 17%, 27% and 15%, or with signs −14%, −27% and −9% (mark 15%). That misses.", "Undoped oxides' lattice constants at room temperature, in r²SCAN+rVV10, PBEsol and the LDA: 12 values are off by a mean 0.2%, 0.3% and 1.2%, or with signs −0.2%, −0.3% and −1.2% (mark 0.5%). That passes.", "Undoped oxides' optical permittivity, which for the first method is PBEsol's on its structure, in r²SCAN+rVV10, PBEsol and the LDA: 7 values are off by a mean 15%, 16% and 15%, or with signs 15%, 16% and 15% (mark 10%). That misses.", "Undoped oxides' gaps, mostly optical ones, in HSE06, the dielectric-dependent hybrid, r²SCAN+rVV10, PBEsol and the LDA: 18 values are off by a mean 8%, 6%, 29%, 42% and 40%, or with signs −2.6%, 3.0%, −29%, −42% and −40% (mark 10%); 11 changes are off by 38%, 20%, 38%, 48% and 43% of their mean size (mark 50%); the sign is right in 10, 11, 10, 9 and 10 of 11 (mark 80%). That passes.", "Undoped rutile TiO₂ is much too soft here. Its permittivity in r²SCAN+rVV10 is about 270 along a and 440 along c, against a measured 90 and 167 at room temperature, and 115 and 251 at 4 K (Samara and Peercy). So it probably turns polar too readily with strain or dopants. In PBEsol even the stress-free crystal distorts, by its vibration at (½, ½, ¼), which the real one doesn't.", "A ferroelectric cell's permittivity is that of one frozen domain. So a dopant or strain that makes it more polar can lower it here, and yet raise it at room temperature, by bringing the Curie point nearer. No such permittivity has a check against measurements.", "A finer k-mesh moved a soft mode's force constant by up to 0.1 eV/Å² in rutile, anatase and SrTiO₃, which is about 3% of a permittivity of 100, and 30% of one of 1,000. Equivalent axes can differ by as much. Four cases were repeated whole on finer meshes, which moved their gaps by under 1%.", "In the first 63 repeats in Quantum ESPRESSO, with other potentials, PBEsol's 1/ε differed by a median 3%. Soft crystals differed more: KTaO₃'s permittivity was about 330 here and 2,500 there, and BaO's 109 and 75.", "A doped cell is one arrangement, and not an average over them. So the arrangement, and the cell's shape, can decide the sign of a change, and of a trend with the share.", "The learned potential slightly favours polar forms. Of the first 135 cells that were searched again from another seed, two ended lower, by 1 and 4 meV per formula unit. "], "static_permittivity_along_a_b_c": {"r²SCAN+rVV10": [80.9, 84.9, 142], "PBEsol": [89.5, 95.1, 180], "LDA": [77.5, 84.0, 137]}, "mean_static_permittivity": {"r²SCAN+rVV10": 102, "PBEsol": 121, "LDA": 99.5}, "principal_static_permittivities": {"r²SCAN+rVV10": [77.2, 88.6, 142], "PBEsol": [84.2, 100, 180], "LDA": [74.6, 86.8, 137]}, "optical_permittivity_along_a_b_c": {"PBEsol on the r²SCAN+rVV10 structure": [6.59, 6.6, 8.0], "PBEsol": [6.51, 6.51, 7.95], "LDA": [6.7, 6.71, 8.08]}, "along c (the most polarisable axis in PBEsol)": {"static_permittivity's_numerical_range": {"r²SCAN+rVV10": [136, 148], "PBEsol": [170, 191], "LDA": [132, 142]}, "permittivity_between_fields_of_±1_MV_per_cm": {"r²SCAN+rVV10": 136, "PBEsol": 168, "LDA": 133}, "polarisation_gained_in_each_field_uC_per_cm2": {"r²SCAN+rVV10": [11.97, 11.97], "PBEsol": [14.77, 14.77], "LDA": [11.67, 11.67]}, "energy_stored_in_each_field_J_per_cm3": {"r²SCAN+rVV10": [5.88, 5.88], "PBEsol": [7.16, 7.16], "LDA": [5.75, 5.75]}}, "soft_mode_along_a_b_c_per_cm": {"r²SCAN+rVV10": [107, 89, 96], "PBEsol": [102, 83, 76], "LDA": [134, 88, 102]}, "its_share_of_the_ions'_permittivity": {"r²SCAN+rVV10": [0.1, 0.17, 0.23], "PBEsol": [0.15, 0.24, 0.14], "LDA": [0.22, 0.13, 0.2]}, "the_cell's_lowest_and_highest_optical_vibration_per_cm": {"PBEsol": [76, 818]}, "gap_eV": {"r²SCAN+rVV10": 2.31, "PBEsol": 1.96, "LDA": 1.92, "HSE06": 3.5, "dielectric-dependent hybrid": 3.23}, "dielectric-dependent_hybrid's_share_of_exact_exchange": 0.142, "space_group": {"r²SCAN+rVV10": "Cm, whose arrangement is itself polar", "PBEsol": "Cm, barely polar", "LDA": "Cm, whose arrangement is itself polar"}, "a_b_c_A": {"r²SCAN+rVV10": [4.571, 4.635, 2.937], "PBEsol": [4.584, 4.644, 2.928], "LDA": [4.533, 4.598, 2.909]}, "angles_deg": {"r²SCAN+rVV10": [90.0, 90.0, 89.6], "PBEsol": [90.0, 90.0, 89.6], "LDA": [90.0, 90.0, 89.7]}, "volume_per_formula_unit_A3": {"r²SCAN+rVV10": 31.12, "PBEsol": 31.17, "LDA": 30.31}, "mean_polar_shift_of_Ti_along_a_b_c_A": {"r²SCAN+rVV10": [-0.005, -0.005, 0.0], "PBEsol": [-0.004, -0.001, 0.0], "LDA": [-0.007, -0.007, 0.0]}, "polarisation_of_the_ions'_shifts_by_formal_charges_uC_per_cm2": {"r²SCAN+rVV10": 1.4, "PBEsol": 0.8, "LDA": 2.0}, "what_explains_them_in_r²SCAN+rVV10": {"by_element": {"Ti": {"mean_bond_A": 1.945, "shortest_bond_A": 1.81, "coordination": 5.7, "largest_shift_A": 0.28, "mean_PBEsol_born_charge_along_a_b_c_e": [5.67, 5.76, 7.19]}, "Al": {"mean_bond_A": 1.912, "shortest_bond_A": 1.904, "coordination": 6.0, "largest_shift_A": 0.01, "mean_PBEsol_born_charge_along_a_b_c_e": [4.06, 3.87, 3.78]}, "O": {"largest_shift_A": 0.14, "mean_PBEsol_born_charge_along_a_b_c_e": [-2.82, -2.85, -3.52]}, "Li": {"mean_bond_A": 1.939, "shortest_bond_A": 1.814, "coordination": 5.0, "largest_shift_A": 0.05, "mean_PBEsol_born_charge_along_a_b_c_e": [1.2, 1.01, 1.13]}}, "framework's_bonds": {"ideal": 96, "lost": 0, "new": 0}, "valence_edge": {"over_the_mean_potential_at_the_oxygen_cores_eV": 122.7, "elements'_shares": {"O": 0.98}}, "conduction_edge": {"over_the_mean_potential_at_the_oxygen_cores_eV": 125.01, "elements'_shares": {"Ti": 0.94, "O": 0.06}}}, "changes": {"from": "rutile TiO₂, stress-free", "1000 over the mean static permittivity": {"r²SCAN+rVV10": 6.7, "PBEsol": 6.1, "LDA": 5.9, "methods_agree_on_the_sign": "yes"}, "the permittivity between fields of ±1 MV/cm along the most polarisable axis": {"r²SCAN+rVV10": -168.0, "PBEsol": -247.0, "LDA": -139.0, "methods_agree_on_the_sign": "yes"}, "the gap, in eV": {"r²SCAN+rVV10": 0.1, "PBEsol": 0.09, "LDA": 0.08, "HSE06": 0.1, "dielectric-dependent hybrid": 0.23, "methods_agree_on_the_sign": "yes"}}, "r²SCAN+rVV10_structure": {"cell_A": [[4.586, 4.65, 5.875], [4.586, 4.65, -5.875], [-4.557, 4.62, -5.875]], "fractional_positions": {"Ti": "0.1216 0.3500 0.0216; 0.9913 0.0044 0.9841; 0.3802 0.1364 0.0020; 0.1301 0.9051 0.4749; 0.9806 0.4857 0.4958; 0.3586 0.6236 0.4990; 0.2610 0.2574 0.5084; 0.5158 0.0026 0.5084; 0.8726 0.1096 0.4990; 0.2654 0.7493 0.0129; 0.6233 0.8717 0.0016; 0.5122 0.5025 0.0129; 0.8884 0.6282 0.0020; 0.7385 0.2572 0.9841; 0.7315 0.7347 0.4958", "Al": "0.6244 0.3738 0.5006", "O": "0.0904 0.1089 0.4917; 0.2200 0.2768 0.6956; 0.4699 0.0223 0.6976; 0.0338 0.4789 0.3036; 0.0961 0.5975 0.9858; 0.2780 0.2205 0.3076; 0.1586 0.1439 0.0066; 0.3332 0.3603 0.9858; 0.5952 0.1011 0.9921; 0.0310 0.9730 0.8051; 0.2915 0.7296 0.8119; 0.1562 0.6546 0.5154; 0.3506 0.8488 0.4917; 0.5280 0.4759 0.8051; 0.2152 0.7721 0.1957; 0.4098 0.3959 0.5072; 0.5932 0.5960 0.4925; 0.7765 0.2290 0.7975; 0.4750 0.5211 0.2039; 0.6531 0.1527 0.5072; 0.8385 0.3507 0.4925; 0.7178 0.2695 0.1957; 0.9713 0.0324 0.1890; 0.7224 0.7745 0.6956; 0.9613 0.5176 0.6938; 0.5325 0.9801 0.3036; 0.4064 0.9014 0.0092; 0.7777 0.7254 0.3023; 0.6605 0.6472 0.0092; 0.8432 0.8532 0.9921; 0.9005 0.4019 0.0066; 0.9200 0.8909 0.5154", "Li": "0.1223 0.6293 0.7429"}}, "run_times": ["a search with the learned potential PET-MAD, 2 runs (49 atoms): 233 to 244 s each on 16 vCPUs (AMD EPYC, Intel Xeon).", "a search with the learned potential PET-MAD, 2 runs (49 atoms): 306 to 547 s each on 32 vCPUs (AMD EPYC).", "PBEsol relaxation in VASP, 9 runs (49 atoms): 229 to 690 s each on 32 vCPUs (AMD EPYC, Intel Xeon).", "PBEsol forces on displaced atoms in VASP, 21 runs (49 atoms): 920 to 2,742 s each on 32 vCPUs (AMD EPYC, Intel Xeon).", "r²SCAN+rVV10 relaxation in VASP, 2 runs (49 atoms): 1,334 to 1,848 s each on 32 vCPUs (AMD EPYC).", "PBEsol permittivity and Born charges by perturbation theory in VASP, 3 runs (49 atoms): 1,872 to 4,316 s each on 32 vCPUs (AMD EPYC).", "r²SCAN+rVV10 forces on displaced atoms in VASP, 10 runs (49 atoms): 808 to 1,829 s each on 32 vCPUs (AMD EPYC, Intel Xeon).", "r²SCAN+rVV10 relaxation under constant forces in VASP, 2 runs (49 atoms): 1,048 to 1,867 s each on 32 vCPUs (Intel Xeon).", "r²SCAN+rVV10 levels on a fine mesh in VASP (49 atoms): 1,550 s on 32 vCPUs (AMD EPYC).", "PBEsol relaxation under constant forces in VASP (49 atoms): 1,127 s on 32 vCPUs (AMD EPYC).", "PBEsol levels on a fine mesh in VASP, 3 runs (49 atoms): 856 to 1,198 s each on 32 vCPUs (AMD EPYC, Intel Xeon).", "LDA relaxation in VASP, 2 runs (49 atoms): 295 to 744 s each on 32 vCPUs (AMD EPYC, Intel Xeon).", "LDA forces on displaced atoms in VASP, 10 runs (49 atoms): 126 to 2,061 s each on 32 vCPUs (AMD EPYC, Intel Xeon).", "LDA permittivity and Born charges by perturbation theory in VASP (49 atoms): 3,114 s on 32 vCPUs (AMD EPYC).", "LDA relaxation under constant forces in VASP (49 atoms): 721 s on 32 vCPUs (AMD EPYC).", "LDA levels on a fine mesh in VASP (49 atoms): 845 s on 32 vCPUs (AMD EPYC).", "HSE06 single point in VASP, 2 runs (49 atoms): 1,559 to 2,676 s each on 32 vCPUs (AMD EPYC).", "dielectric-dependent hybrid single point in VASP (49 atoms): 2,059 s on 32 vCPUs (AMD EPYC)."]}